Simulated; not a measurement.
{"formula": "CsLi2(SH)3", "space_group": "P2_1/m", "property": "electric field gradients and quadrupole couplings", "method": {"name": "r²SCAN", "program": "dft", "known_error": "In our tests on 74 crystals, 83 quadrupole couplings of various elements lay typically 10% from the measured ones, and within 25% four times in five, though small ones can be far off."}, "notes": ["The gradients are for atoms at rest. Vzz is the tensor's principal value of largest size. A coupling is the size of eQVzz/h, for the isotope's tabulated quadrupole moment Q (Stone, IAEA, INDC(NDS)-0833, 2021). A site's number counts its element's sites in the structure's order.", "Our tests had no ²H.", "The remaining notes are on the crystal's structure and ground state.", "The gap in r²SCAN is typically 20 to 30% too narrow, by our tests."], "caution": "Some of these results are doubtful; see the notes after them.", "structure": {"cell": {"a": 7.433, "b": 6.193, "c": 7.841, "beta": 102.04}, "sites": [["Cs", "2e", 0.1601, 0.25, 0.2907], ["Li", "4f", 0.3563, -0.0006, 0.8187], ["H", "2e", 0.5897, 0.25, 0.5364], ["H", "2e", 0.7808, 0.25, 0.8855], ["H", "2e", 1.0001, 0.25, 0.6659], ["S", "2e", 0.1074, 0.25, 0.8277], ["S", "2e", 0.6124, 0.25, 0.9256], ["S", "2e", 0.7031, 0.25, 0.4237]], "relaxed_in": "r²SCAN", "starting_structure": "a guess, made by putting other elements into another crystal's structure, and relaxing or resizing it with learned potentials"}, "values": {"sites": {"Cs": {"Vzz_1e21_V_per_m2": 3.77, "asymmetry": 0.74, "isotope": "133Cs", "quadrupole_coupling_size_MHz": 0.312, "highest_NQR_line_MHz": 0.063}, "Li": {"Vzz_1e21_V_per_m2": 0.056, "asymmetry": 0.98, "isotope": "7Li", "quadrupole_coupling_size_MHz": 0.055, "highest_NQR_line_MHz": 0.031}, "H1": {"Vzz_1e21_V_per_m2": 2.27, "asymmetry": 0.01, "isotope": "2H", "quadrupole_coupling_size_MHz": 0.157, "highest_NQR_line_MHz": 0.118}, "H2": {"Vzz_1e21_V_per_m2": 2.0, "asymmetry": 0.01, "isotope": "2H", "quadrupole_coupling_size_MHz": 0.138, "highest_NQR_line_MHz": 0.104}, "H3": {"Vzz_1e21_V_per_m2": 2.09, "asymmetry": 0.0, "isotope": "2H", "quadrupole_coupling_size_MHz": 0.144, "highest_NQR_line_MHz": 0.108}, "S1": {"Vzz_1e21_V_per_m2": 17.0, "asymmetry": 0.08, "isotope": "33S", "quadrupole_coupling_size_MHz": 28.5, "highest_NQR_line_MHz": 14.3}, "S2": {"Vzz_1e21_V_per_m2": 16.0, "asymmetry": 0.01, "isotope": "33S", "quadrupole_coupling_size_MHz": 26.9, "highest_NQR_line_MHz": 13.5}, "S3": {"Vzz_1e21_V_per_m2": 18.1, "asymmetry": 0.02, "isotope": "33S", "quadrupole_coupling_size_MHz": 30.4, "highest_NQR_line_MHz": 15.2}}}, "ground_state": {"method": "r²SCAN", "program": "dft", "energy_above_hull_meV_per_atom": 0, "magnetic_order": "none"}, "notes_on_the_results": {"notes": ["Where the asymmetry is near 1, Vzz's sign and axis say little."]}, "run_times": {"this_property": ["r²SCAN single point with electric field gradients (18 atoms, 120 k-points): 5 s on 16 vCPUs (AMD EPYC)."]}}